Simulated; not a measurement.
{"formula": "C4H7K3O12P2", "space_group": "P-1", "property": "relaxed structure and formation energy", "method": {"name": "r²SCAN+rVV10", "program": "dft", "known_error": "On molecular and organic crystals with hydrogen in our tests, none with a Hubbard U, it put 14 formation energies 0.1 eV per atom below their measured enthalpies, and made volumes 5% too small, on average. Its competing phases and elements may have used any of our builds. Put on one zero, their energies agreed within 0.13 meV per atom in nine of ten, but about one magnetic run in fifty ended in another state."}, "notes": ["The hull is built from a list of measured and predicted phases of these elements, in the same method. Most of those were relaxed by a learned potential and then loosely by DFT, which in a few left the potential's cell as it was.", "The formation energy leaves out zero-point energy, which matters with so much hydrogen.", "An organic compound can lie far above the hull and still keep, since its bonds change only over high barriers.", "The groups are judged by their atoms' distances, and leave out bonds to metals.", "A label such as K1 counts that element's sites, in the structure's order.", "The formation energy is relative to bcc K, H₂ molecules, graphite, black P (measured enthalpies usually start from red P or else from white P, which lies higher) and O₂ molecules.", "Our list of phases has no other structure of this formula, so none was compared.", "The gap in r²SCAN+rVV10 is typically 20 to 30% too narrow, by our tests."], "structure": {"cell": {"a": 8.464, "b": 8.869, "c": 9.807, "alpha": 113.42, "beta": 93.99, "gamma": 95.5}, "sites": [["K", "1a", 0, 0, 0], ["K", "1d", 0.5, 0, 0], ["K", "2i", 0.1738, 0.1804, 0.4479], ["K", "2i", 0.3295, 0.4409, 0.1866], ["H", "1g", 0, 0.5, 0.5], ["H", "1h", 0.5, 0.5, 0.5], ["H", "2i", 0.0657, 0.7841, 0.2623], ["H", "2i", 0.0834, 0.5024, 0.8967], ["H", "2i", 0.1949, 0.782, 0.528], ["H", "2i", 0.264, 0.5504, 0.831], ["H", "2i", 0.3759, 0.9109, 0.5478], ["H", "2i", 0.4464, 0.2537, 0.7808], ["C", "2i", 0.0513, 0.5948, 0.7285], ["C", "2i", 0.1495, 0.5914, 0.8621], ["C", "2i", 0.3065, 0.8435, 0.6013], ["C", "2i", 0.4019, 0.7129, 0.6144], ["P", "2i", 0.213, 0.1259, 0.7728], ["P", "2i", 0.2677, 0.792, 0.1387], ["O", "2i", 0.0422, 0.3022, 0.2562], ["O", "2i", 0.0581, 0.094, 0.6734], ["O", "2i", 0.0727, 0.4814, 0.6016], ["O", "2i", 0.1527, 0.7128, 0.2207], ["O", "2i", 0.1718, 0.7537, 0.9784], ["O", "2i", 0.2116, 0.2054, 0.9378], ["O", "2i", 0.2768, 0.9514, 0.7457], ["O", "2i", 0.2965, 0.9766, 0.2136], ["O", "2i", 0.34, 0.2188, 0.7123], ["O", "2i", 0.4081, 0.6955, 0.1099], ["O", "2i", 0.4321, 0.6078, 0.4862], ["O", "2i", 0.4452, 0.7117, 0.7361]], "relaxed_in": "r²SCAN+rVV10", "before_relaxation": {"source": "a measured one from the Crystallography Open Database", "space_group": "P-1", "cell": {"a": 8.643, "b": 9.013, "c": 9.907, "alpha": 113.97, "beta": 95.41, "gamma": 95.01}, "sites": [["K", "1a", 0, 0, 0], ["K", "1d", 0.5, 0, 0], ["K", "2i", 0.1688, 0.1822, 0.4523], ["K", "2i", 0.3246, 0.4412, 0.1877], ["H", "1g", 0, 0.5, 0.5], ["H", "1h", 0.5, 0.5, 0.5], ["H", "2i", 0.071, 0.79, 0.259], ["H", "2i", 0.104, 0.524, 0.891], ["H", "2i", 0.226, 0.785, 0.529], ["H", "2i", 0.25, 0.569, 0.839], ["H", "2i", 0.382, 0.895, 0.548], ["H", "2i", 0.442, 0.238, 0.776], ["C", "2i", 0.0519, 0.5971, 0.7298], ["C", "2i", 0.1514, 0.595, 0.8621], ["C", "2i", 0.3175, 0.8423, 0.5995], ["C", "2i", 0.4096, 0.7145, 0.6136], ["P", "2i", 0.2219, 0.1177, 0.7752], ["P", "2i", 0.2586, 0.7946, 0.1434], ["O", "2i", 0.0391, 0.3038, 0.2566], ["O", "2i", 0.0681, 0.0876, 0.6798], ["O", "2i", 0.0726, 0.4849, 0.6053], ["O", "2i", 0.1447, 0.7213, 0.2211], ["O", "2i", 0.1675, 0.7529, 0.9817], ["O", "2i", 0.2273, 0.1926, 0.9391], ["O", "2i", 0.2864, 0.9477, 0.743], ["O", "2i", 0.2863, 0.975, 0.216], ["O", "2i", 0.3403, 0.2129, 0.7176], ["O", "2i", 0.3944, 0.7006, 0.1228], ["O", "2i", 0.4356, 0.6096, 0.4873], ["O", "2i", 0.4533, 0.7137, 0.7331]]}}, "values": {"formation_energy_eV_per_atom": -1.497, "energy_above_hull_meV_per_atom": 116, "cohesive_energy_eV_per_atom": 4.75, "band_gap_eV": 5.5, "gap_is_direct": false, "least_direct_gap_eV": 5.53, "density_g_per_cm3": 2.12, "volume_Å3_per_atom": 11.92, "magnetic_order": "none", "covalent_groups_of_non_metals_per_formula_unit": {"C2H4O6P": 1, "C2H3O6P": 1}, "dimensions_of_bonding": 3, "is_polar": false, "nearest_neighbours_Å": {"H–O": 1.02, "H–C": 1.09, "C–O": 1.23, "P–O": 1.49, "K–O": 2.55}, "neighbours": {"K1": "8 O (6 at 2.69 to 2.82 and 2 at 3.23 Å) [2 more O at 3.47 Å]", "K2": "12 O (6 at 2.79 to 2.88 and 6 at 3.30 to 3.34 Å)", "K3 and K4": "6 O at 2.55 to 2.88 Å [more O from 3.55 Å]", "H1 and H2": "2 O at 1.21 Å (180° apart)", "H3": "1 O at 1.02 Å, facing 1 O at 1.56 Å (O–H···O 175°)", "H4, H5, H6 and H7": "1 C at 1.09 to 1.10 Å", "H8": "1 O at 1.03 Å, facing 1 O at 1.48 Å (O–H···O 175°)", "C1 and C4": "2 O at 1.23 to 1.29 Å (124 to 125° apart) and 1 C at 1.51 Å", "C2 and C3": "2 H at 1.09 to 1.10 Å (108 to 109° apart), 1 O at 1.41 to 1.42 Å and 1 C at 1.51 Å (O–C–C 108 to 109°)", "P1 and P2": "4 O at 1.49 to 1.62 Å", "O1": "1 C at 1.24 Å and 3 K (1 at 2.74, 1 at 2.82 and 1 at 2.87 Å)", "O2": "1 P at 1.51 Å and 2 K at 2.77 and 2.82 Å", "O3 and O11": "1 H at 1.21 Å, 1 C at 1.29 Å and 1 K at 2.74 to 2.75 Å", "O4 and O9": "1 H at 1.02 to 1.03 Å, 1 P at 1.58 to 1.59 Å and 1 K at 2.74 to 2.88 Å", "O5": "1 C at 1.42 Å, 1 P at 1.61 Å (C–O–P 121°) and 2 K at 2.69 and 3.30 Å", "O6 and O8": "1 P at 1.49 Å and 3 K (2 at 2.55 to 2.86 and 1 at 3.23 to 3.34 Å)", "O7": "1 C at 1.41 Å, 1 P at 1.62 Å (C–O–P 121°) and 1 K at 2.88 Å", "O10": "1 H at 1.48 Å (bonded to another atom), 1 P at 1.51 Å and 2 K at 2.69 and 3.33 Å", "O12": "1 C at 1.23 Å and 2 K at 2.67 and 2.79 Å"}, "shortest_distances_of_other_pairs_Å": {"K–P": 3.28, "K–C": 3.4}, "lowest_mixture_of_other_formulas": [{"formula": "KH2PO4", "space_group": "Fdd2", "share_of_atoms": 0.571, "formation_energy_eV_per_atom": -1.998, "structure_is_from": "the Materials Project"}, {"formula": "KHCO3", "space_group": "P-1", "share_of_atoms": 0.214, "formation_energy_eV_per_atom": -1.664, "structure_is_from": "the Materials Project"}, {"formula": "H2O", "space_group": "R-3", "share_of_atoms": 0.107, "formation_energy_eV_per_atom": -1.067, "structure_is_from": "the Materials Project"}, {"formula": "C", "share_of_atoms": 0.107}], "energy_above_that_mixture_meV_per_atom": 116}, "measured": ["Measured at an unlisted temperature: a = 8.643 Å, b = 9.013 Å, c = 9.907 Å, α = 113.97°, β = 95.41° and γ = 95.01° (Lis, Acta Crystallographica C, 1993; COD 2001772). The relaxed volume is 4.0% smaller. In the measured cell, the relaxed fractional coordinates put every atom but H within 0.19 Å of its measured place, and every H within 0.28 Å. A measured place of H is often rough, above all where it was found with X-rays, which hardly see H and put it too near the atom that it is bonded to. One K atom's 2 nearest P in the measured crystal lie at a mean of 3.44 Å, and in the relaxed one the same atoms lie at a mean of 3.28 Å. Either the calculation or the measurement may be at fault, since published coordinates are often much less sure than the cell.", "Measured: volume 12.42 Å³/atom (diffraction)."], "notes_on_the_results": {"notes": ["DFT reaches this structure both by itself and after a learned potential has taken the relaxation's first steps. No distortion of lower symmetry was looked for, except any that an order of spins or orbitals brings, so the crystal may be unstable against one.", "The relaxed crystal is itself among the listed phases, and the Materials Project or the COD lists a sample in its space group.", "No moments survive from a start with parallel spins.", "The band gap is indirect, from the zone-boundary point k = (0.5, −0.5, 0.5) to the zone-boundary point k = (0, 0.5, −0.5). The least direct gap lies at the zone-boundary point k = (0, 0.5, −0.5). Here k is in the reciprocal axes of the conventional cell."]}, "run_times": {"relaxation_and_ground_state": ["The learned potential PET-MAD, first guess at the structure, which DFT may not use (56 atoms): 34 s on 4 vCPUs (AMD EPYC).", "r²SCAN+rVV10 single point, 3 runs (56 atoms): from 15 s (18 k-points, spin-polarised) to 31 s (75 k-points) on 16 vCPUs (AMD EPYC), summing to 67 s.", "r²SCAN+rVV10 relaxation, 2 runs (56 atoms, 12 steps): 33 s (12 k-points) and 55 s (18 k-points) on 16 vCPUs (AMD EPYC).", "r²SCAN+rVV10 single point with band energies, 2 runs (56 atoms, 18 k-points): 21 s (bands at 29 k-points) and 45 s (bands at 78 k-points) on 16 vCPUs (AMD EPYC).", "Together these used 61 vCPU-minutes."]}}